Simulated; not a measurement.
{"formula": "K3Zn2PdF9", "space_group": "P-3m1", "property": "relaxed structure and formation energy", "method": {"name": "r²SCAN", "program": "dft", "known_error": "On oxides and halides in our tests, it missed measured formation enthalpies by 0.07 eV per atom and volumes by 1% on average. Its competing phases and elements may have used any of our builds. Put on one zero, their energies agreed within 0.13 meV per atom in nine of ten, but about one magnetic run in fifty ended in another state."}, "notes": ["A learned potential took the relaxation's first steps, and DFT finished it. No distortion of lower symmetry was looked for, except any that an order of spins or orbitals brings, so the crystal may be unstable against one.", "The hull is built from a list of measured and predicted phases of these elements, in the same method. Most of those were relaxed by a learned potential and then loosely by DFT, which in a few left the potential's cell as it was.", "In our tests the cohesive energies of 22 transition metals missed by 0.4 eV per atom on average, and a compound carries its elements' errors in proportion.", "A label such as K1 counts that element's sites, in the structure's order.", "The formation energy is relative to bcc K, hcp Zn, fcc Pd (ferromagnetic in r²SCAN, unlike the real metal; the moments lower that metal by about 10 meV per Pd atom) and F₂ molecules.", "Our list of phases has no other structure of this formula, so none was compared.", "Its gap is called direct or indirect in the zone of the magnetic cell, which is twice as large as the crystal's primitive cell and folds its bands.", "r²SCAN can choose the wrong magnetic order, or give one to a crystal that really has none."], "caution": "Some of these results are doubtful; see the notes after them.", "values": {"formation_energy_eV_per_atom": -2.585, "energy_above_hull_meV_per_atom": 12, "cohesive_energy_eV_per_atom": 3.75, "band_gap_eV": 1.93, "gap_is_direct": false, "least_direct_gap_eV": 2.08, "density_g_per_cm3": 4.15, "volume_Å3_per_atom": 14.02, "magnetic_order": "antiferromagnetic", "kind_of_order_is_decided_in_this_method": true, "net_moment_μB_per_formula_unit": 0.0, "dimensions_of_bonding": 3, "is_polar": false, "nearest_neighbours_Å": {"Zn–F": 2.01, "Pd–F": 2.16, "K–F": 2.89}, "neighbours": {"K1": "12 F (6 at 2.89 and 6 at 2.91 Å) [KF₁₂ cuboctahedron]", "K2": "12 F (6 at 2.91 and 6 at 2.93 Å) [KF₁₂ cuboctahedron]", "Zn": "6 F (3 at 2.01 and 3 at 2.02 Å) [ZnF₆ octahedron]", "Pd": "6 F at 2.16 Å [PdF₆ octahedron]", "F1": "2 Zn at 2.02 Å (180° apart) and 4 K (2 at 2.91 and 2 at 2.93 Å)", "F2": "1 Zn at 2.01 Å, 1 Pd at 2.16 Å (Zn–F–Pd 180°) and 4 K (1 at 2.89, 2 at 2.91 and 1 at 2.93 Å)"}, "shortest_distances_of_other_pairs_Å": {"K–Zn": 3.53, "K–Pd": 3.56}, "lowest_mixture_of_other_formulas": [{"formula": "KZnF3", "space_group": "Pm-3m", "share_of_atoms": 0.667, "formation_energy_eV_per_atom": -2.836, "structure_is_from": "the Materials Project"}, {"formula": "KPdF3", "space_group": "Pm-3m", "share_of_atoms": 0.333, "formation_energy_eV_per_atom": -2.121, "structure_is_from": "the Materials Project"}], "energy_above_that_mixture_meV_per_atom": 12}, "structure": {"cell": {"a": 5.823, "c": 7.161}, "sites": [["K", "1a", 0, 0, 0], ["K", "2d", "1/3", "2/3", 0.3359], ["Zn", "2d", "1/3", "2/3", 0.8432], ["Pd", "1b", 0, 0, 0.5], ["F", "3e", 0.5, 0, 0], ["F", "6i", 0.1727, 0.8273, 0.6773]], "relaxed_in": "r²SCAN", "before_relaxation": {"source": "a calculated one from the Alexandria database", "space_group": "P-3m1", "cell": {"a": 5.934, "c": 7.296}, "sites": [["K", "1a", 0, 0, 0], ["K", "2d", "1/3", "2/3", 0.3367], ["Zn", "2d", "1/3", "2/3", 0.8427], ["Pd", "1b", 0, 0, 0.5], ["F", "3e", 0.5, 0, 0], ["F", "6i", 0.1723, 0.8277, 0.6769]]}}, "notes_on_the_results": {"notes": ["Through its 6 F, Zn shares corners with 3 Zn (Zn–F–Zn 180°) and 3 Pd. Through its 6 F, Pd shares corners with 6 Zn. That count leaves out K.", "A non-collinear magnetic order, of which none was calculated, is likely to be lower.", "Without a U, the gap in r²SCAN of a compound with moments on an open d shell can be several times too narrow."]}, "run_times": {"relaxation_and_ground_state": ["The learned potential PET-MAD, first guess at the structure, which DFT may not use (15 atoms): 10 s on 4 vCPUs (Intel Xeon).", "r²SCAN single point, 4 runs: from 9 s (15 atoms, 4×4×4 k-mesh, light settings) to 27 s (30 atoms, 32 k-points, spin-polarised, light settings) on 4 vCPUs, summing to 59 s.", "r²SCAN single point, 5 runs (spin-polarised): from 6 s (15 atoms, 243 k-points) to 34 s (30 atoms, 144 k-points) on 16 vCPUs, summing to 77 s.", "r²SCAN relaxation (15 atoms, 4×4×4 k-mesh, spin-polarised, 5 steps): 6 s on 16 vCPUs (Intel Xeon).", "r²SCAN single point with band energies, 3 runs (30 atoms, 144 k-points, spin-polarised): from 29 s (bands at 10 k-points) to 75 s (bands at 72 k-points) on 16 vCPUs (Intel Xeon), summing to 2.7 min.", "Together these used 70 vCPU-minutes."]}}